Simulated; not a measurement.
{"formula": "CdZn3Se4", "space_group": "P-43m", "property": "point defect", "of": {"defect": "Li on Zn's site"}, "method": {"name": "r²SCAN supercell at one k-point, searched from several starting structures in PBEsol, corrected for its size, and set against HSE06's band edges", "program": "VASP 6.6.1, with our DFT code for the band edges and the permittivity, and pydefect 0.10.1 for the correction", "known_error": "Twenty-four acceptors' levels were 0.26 eV from measured ones on average, and mostly too deep, and localised holes were up to 0.8 eV too deep; formation energies were 0.5 eV off for Schottky and Frenkel pairs, nearly all in halides, and a like calculation of neutral oxygen vacancies was 0.8 eV off."}, "notes": ["Charges from +1 to −1 were calculated, in a supercell of 48 atoms whose images lie 10.0 Å apart. There, at one mean-value k-point, away from Γ, VASP relaxed nine defect structures with PBEsol, and then, with r²SCAN, the best at each charge that the defect held. A relaxation stops, often at its first step in the second functional, once it is predicted to gain under 4 meV more in the first or 8 meV in the second, and that gain is counted. One that runs out of steps may have up to 50 meV left. The size correction (after Kumagai and Oba) uses a static permittivity of 9.7.", "Only the nearest neighbours are listed, so longer bonds may be left out.", "The remaining notes are on the crystal's structure and ground state.", "The gap in r²SCAN is typically 20 to 30% too narrow, by our tests."], "caution": "Some of these results are doubtful; see the notes after them.", "values": {"host_band_gap_eV": 2.1, "stable_charges": [0, -1], "further_charges_may_be_stable": true, "transition_levels": [{"charges": "0/-1", "above_valence_band_eV": 0.15, "below_conduction_band_eV": 1.95}], "formation_energy_with_fermi_level_at_valence_band_top_eV": {"+1": 1.49, "0": 0.98, "-1": 1.13}, "formation_energy_with_fermi_level_in_mid_gap_eV": 0.08, "growth_for_these_energies": {"favours_the_defect": "most", "chemical_potentials_from_elements_at_0_K_eV": {"Li": -2.14, "Zn": -1.7}, "in_equilibrium_with": ["the phases into which the crystal would decompose, in its place", "elemental Se", "solid ZnSe from the Materials Project", "solid Li₂Se from the Materials Project"]}, "unpaired_electrons": {"0": 1, "-1": 0}}, "structure": {"cell": {"a": 5.783}, "sites": [["Cd", "1a", 0, 0, 0], ["Zn", "3c", 0, 0.5, 0.5], ["Se", "4e", 0.2615, 0.2615, 0.2615]], "relaxed_in": "r²SCAN", "starting_structure": "a calculated one from the Materials Project"}, "ground_state": {"method": "r²SCAN", "program": "our DFT code", "energy_above_hull_meV_per_atom": 14, "magnetic_order": "none"}, "notes_on_the_results": {"notes": ["Aligned by the mean electrostatic potential, HSE06's valence-band top lies 0.32 eV below r²SCAN's, and its conduction-band bottom 0.21 eV above r²SCAN's, whose gap is 1.57 eV with the supercell's settings. Unless it is said below, a deep level stays put while those edges move, so its depth changes by that edge's shift.", "At the level (0/−1) the hole is localised on a single Se (one with 1 Cd, 1 Li and 2 Zn neighbours), though it is at the point of spreading. Its energy is taken from the orbital that it empties, in the distorted cell with that orbital filled, since r²SCAN would spread it out, and moves with the valence-band top from r²SCAN to HSE06. In our tests holes that spread this far over their neighbours came out 0.2 to 0.3 eV too deep in a cell of the usual size. So this acceptor may really be shallow. It isn't known whether the defect can turn positive, since no starting structure put a second hole into the first one's distortion.", "At a charge of −1, it has 4 Se at 2.51 Å, where Zn had 4 Se at 2.47 Å. At a charge of 0 the defect has the localised hole. 42% of its orbital is on one Se, with 19% in all on two more Se nearby. The first Se's 2 bonds to Zn, of 2.42 Å, lengthen by 0.04 Å, its bond to Li, of 2.51 Å, lengthens by 0.26 Å, and its bond to Cd, of 2.59 Å, lengthens by 0.09 Å. The Se moves 0.21 Å relative to those neighbours.", "At a charge of +1 it or the atoms near it can rearrange, but the best such structure that was found misses being stable by 0.51 eV where it comes nearest: it has 4 Se at 2.38 to 2.56 Å, where Zn had 4 Se at 2.47 Å, and lies 0.5 Å off the site, and 2 Se atoms have moved 0.8 Å off their sites, and two Se have formed a bond of 2.46 Å.", "These energies put the crystal 14 meV per atom above its competing phases of other formulas, which is within the functional's error, so it is taken as level with them, which narrows the chemical potentials' range or fixes them.", "The following capture's numbers are only for information, and aren't settled, since the carrier is loosely trapped, and in GaN such a one's emission came out 0.8 eV too low. At a charge of 0 the defect can capture an electron from the conduction-band bottom, which frees 1.95 eV. The atoms then move, by 3.4 amu^½ Å in mass-weighted distance, and give 0.31 eV to phonons, so the emission peaks at 1.64 eV. Of that relaxation, 0.09 eV is the correction for the cell's size, mostly for the ions' polarisation beyond it. The motion and its forces are only those within the cell. By the forces that set off that motion, the phonons' mean energy is 25 meV, and so the Huang–Rhys factor is 12. That makes the band 0.21 eV wide at half its height in the cold, and 0.31 eV at 300 K. The two states' parabolas cross 2.2 eV up, which is the classical barrier to capture without light. Any error in HSE06's gap passes into these energies.", "With the Fermi level less than 0.97 eV below the conduction-band bottom its energy is below zero, so it would form until it had pushed the Fermi level back.", "The remaining notes are on the crystal's structure and ground state.", "Learned potentials relaxed some other structures of this formula and put them higher, and DFT didn't calculate them, so one may still be lower."]}, "run_times": {"this_property": ["Our DFT code, r²SCAN single point (8 atoms, 54 k-points): 6 s on 4 vCPUs (Intel Xeon).", "Our DFT code, HSE06 single point (8 atoms, 54 k-points): 16 s on 16 vCPUs (Intel Xeon).", "Our DFT code, r²SCAN single point with band energies (8 atoms, 5×5×5 k-mesh, bands at 4 k-points): 6 s on 4 vCPUs (Intel Xeon).", "Our DFT code, r²SCAN DFPT Γ-point phonons, permittivity and Born charges with their ground state (8 atoms, 5×5×5 k-mesh, 7×7×7 k-mesh for the density and further k-points of its own for the field's response): 54 s on 16 vCPUs (Intel Xeon).", "pydefect, finite-size charge corrections, 11 runs: 2 to 4 s each on 4 vCPUs (AMD EPYC), summing to 36 s.", "Its runs, timed or not, include those on the perfect crystal, and any on an element, but not those behind its hull of competing phases."]}}